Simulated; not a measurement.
{"formula": "Y3Mg3PdGa2", "space_group": "P-62m", "property": "surface energy and work function", "of": {"face": "(1 1 -2 0)", "terminations": ["2 Mg, with PdGa2 at 0.88 Å beneath it as cut", "Mg, with 2 Y at 0.24 Å beneath it as cut"]}, "method": {"name": "r²SCAN on a slab", "program": "dft", "known_error": "In our r²SCAN tests, work functions were 0.2 eV too low on average and up to 0.7 (37 faces of 16 crystals), and five elements' mean surface energies within 21% of measurement; compounds' are untested."}, "notes": ["The surface stress is rough: in our test on one face of a metal, it went from 0.8 to 1.9 N/m with the mesh and the thickness.", "The cut breaks 18.3 Y–Mg (3.32 to 3.41 Å), 7.3 Mg–Ga (2.85 Å), 7.3 Y–Ga (3.08 Å) and 1.8 Y–Pd (3.04 Å) bonds per nm², for the two new faces together.", "The slab's two sides differ, so its energy and stress are their means, and any pair of numbers is in the order of the terminations.", "The slab is bare and stoichiometric. A learned potential (PET-OMat) chose its cut and starting positions, from which r²SCAN relaxed it, with its middle held. A reconstruction may have been missed, and no other thickness was tried."], "values": {"mean_surface_energy_J_per_m2": 1.19, "work_function_eV": [3.76, 2.99], "mean_tensile_surface_stress_averaged_over_directions_N_per_m": 0.9, "outer_atoms_move_out_from_slab_middle_A": [{"Mg": 0.0}, {"Mg": -0.04}]}, "structure": {"cell": {"a": 7.324, "c": 4.312}, "sites": [["Y", "3f", 0.4152, 0, 0], ["Mg", "3g", 0.7601, 0, 0.5], ["Pd", "1a", 0, 0, 0], ["Ga", "2d", "1/3", "2/3", 0.5]], "relaxed_in": "r²SCAN", "starting_structure": "a calculated one from the Open Quantum Materials Database", "slab": {"atoms": 27, "thickness_A": 11.0, "surface_cell": {"a": 4.31, "b": 12.69, "gamma": 90.0}}}, "ground_state": {"method": "r²SCAN", "program": "dft", "energy_above_hull_meV_per_atom": 0, "magnetic_order": "none"}, "notes_on_the_results": {"notes": ["Another cut of this face gives 1.25 J/m², as the mean of its two sides."]}, "run_times": {"this_property": ["The learned potential PET-OMat, first guess at the structure, which DFT may not use (9 atoms): 7 s on 4 vCPUs (AMD EPYC).", "The learned potential PET-OMat, screening and relaxations of candidate slabs, 3 runs (at most 112 atoms): from 20 s (1 face) to 3.4 min (11 faces) on 16 vCPUs (AMD EPYC), summing to 4.3 min.", "r²SCAN relaxation in a fixed cell, 6 runs (cell with vacuum): from 16 s (27 atoms, 25 k-points, 4 steps) to 1.8 min (54 atoms, 18 k-points, 5 steps) on 16 vCPUs (AMD EPYC), summing to 4.5 min.", "r²SCAN single point, 8 runs: from 37 s (27 atoms, 65 k-points, cell with vacuum) to 99 s (54 atoms, 39 k-points, cell with vacuum) on 16 vCPUs, summing to 8.2 min.", "r²SCAN single point, 3 runs (9 atoms): from 53 s (1,024 k-points) to 2.3 min (1,144 k-points) on 4 vCPUs (Intel Xeon), summing to 5.3 min.", "Together these used 4.9 vCPU-hours.", "These runs were for 6 cuts of its faces together."]}}